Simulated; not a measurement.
{"material": "Fm-3m TiC(100) on I4₁/amd Zr₉S₂(001)", "family": "joints between two conductors", "design": {"substrate": "Zr9S2", "film": "TiC", "fit": 1}, "method": "One abrupt interface between two stoichiometric slabs in vacuum, at 0 K, with the film strained to the substrate. Indices are on the axes of each space group's standard setting. Each crystal was relaxed beforehand in r²SCAN+rVV10 in VASP. The learned potential PET-MAD ranked its faces and endings, and with D3 chose the arrangement, and but for magnetic metals and some other magnets set the film's thinning and inner displacements and each slab's far face, which DFT holds as they are. r²SCAN+rVV10 in our DFT code (PAW, 480 eV, dipole correction) relaxed up to 6 Å on each side of the interface, and the same atoms of each slab alone, for up to three pairs of endings. The values are those of the pair with the highest work of separation less the cost of its two cuts, which is the potential's less what the bare slabs gain in DFT.", "check_against_measurements": {"summary": "The works were compared with published values for 30 pairs. The 6 pairs of solid elements, whose values rest on estimated surface energies, were 0.27 J/m² off (root mean square), but the 24 of a metal on a carbide, nitride or boride, mostly measured as liquid drops and then raised by 28% (the median by which the solid metals' calculated surface energies exceed their liquids' measured surface tensions), were 1.3 J/m² too high on average, and their differences hardly beat predicting none (1.15 against 1.26 J/m²). The work functions of 41 faces, nearly all of elements, were 0.31 eV off, and 0.11 eV too low on average. Works between other compounds, and the distance, are unchecked. About a fifth of the library was added after this comparison: most of its magnets, ordered alloys and semimetals, every crystal of over 24 atoms, and those with Pr, Nd or a noble gas.", "properties": {"work of separation": {"bar": "missed, with an error in a change of 1.18 J/m², against a bar of 0.45 and 1.44 for predicting no change", "least_change_taken_as_resolved": "1.45 J/m²"}, "contact potential": {"bar": "missed, with an error in a change of 0.41 eV, against a bar of 0.30 and 0.82 for predicting no change", "least_change_taken_as_resolved": "0.45 eV"}}}, "warnings": ["Only those faces of Zr₉S₂ that have small cells were tried, so it may have one of lower energy.", "Nothing tests how far the two crystals would react in time, or whether this interface could be grown. Other faces, endings or oxygen contents can give very different values."], "caution": "Some of these results are doubtful; see the notes after them.", "substrate": {"formula": "Zr9S2", "space_group": "I4_1/amd", "lattice_lengths_A": [9.785, 9.785, 19.189], "face": "(001)", "cells_in_the_ending": 1, "outer_planes_before_relaxing": "Zr₂, Zr₅ at 0.9 Å, Zr at 1.2 Å, Zr₂ at 2.0 Å", "on_the_relaxed_bare_face": "each element's outermost atom lies at a depth of 0.0 Å for Zr and 3.2 Å for S", "bare_work_function_eV": 3.66}, "film": {"formula": "TiC", "space_group": "Fm-3m", "lattice_lengths_A": [4.326, 4.326, 4.326], "face": "(100)", "cells_in_the_ending": 1, "outer_planes_before_relaxing": "TiC, TiC at 2.2 Å", "on_the_relaxed_bare_face": "each element's outermost atom lies at a depth of 0.0 Å for C and 0.1 Å for Ti", "note": "The lattice lengths are the unstrained crystal's, and the bare levels the strained film's.", "bare_work_function_eV": 4.67}, "fit": "10 cells of TiC(100) on 1 of Zr₉S₂(001), with [021] along [100], in 95.7 Å² and 186 atoms; the film is strained by +1.2% and +1.2% in the plane and −0.4% along its normal", "values": {"work_of_separation_J_per_m2": 3.2, "shortest_distance_across_A": 2.17, "contact_potential_eV": 1.01}, "standard_errors": {}, "definitions": {"work_of_separation_J_per_m2": "The energy to part the interface into two relaxed slabs, with the film still strained.", "shortest_distance_across_A": "The shortest distance between an atom of the substrate and one of the film.", "contact_potential_eV": "The film's work function less the substrate's, on the bare faces that join."}, "search": ["the learned potential PET-MAD, with D3's dispersion, relaxed 32 placings of 2 pairs of endings, and has a work of separation of 3.58 J/m² for this one", "Zr₉S₂ ends, before relaxing and in one cell of its face, in Zr₂, Zr₅ at 0.9 Å, Zr at 1.2 Å, Zr₂ at 2.0 Å", "TiC ends, before relaxing and in one cell of its face, in TiC, TiC at 2.2 Å"], "other_endings": ["in the same DFT with Zr₉S₂ ending in Zr₂, Zr₂ at 0.7 Å, S₄ at 1.1 Å, Zr₂ at 1.4 Å, which ranks 1.14 J/m² behind: contact potential +1.06 eV and work of separation 2.07 J/m², with a bare work function of 3.61 eV for Zr₉S₂ and C–Zr nearest across (its joined cell's furthest atom, of Zr, moved 0.90 Å)"], "bonding": "shortest distance across 2.17 Å (C–Zr, the film's atom first); contacts within 1.17 times their covalent radii and 0.7 Å of both atoms' shortest: C–Zr 14.6 per nm² at 2.17–2.89 Å, Ti–Zr 6.3 per nm² at 2.75–3.10 Å", "structure": {"cell_A": [[9.785, 0.0, 0.0], [0.0, 9.785, 0.0], [0.0, 0.0, 40.32]], "symbols": "Zr Zr Zr Zr S S S S Zr Zr Zr Zr Zr Zr Zr Zr Zr Zr Zr Zr Zr Zr Zr Zr Zr Zr S S S S Zr Zr Zr Zr Zr Zr Zr Zr Zr Zr Zr Zr Zr Zr Zr Zr Zr Zr S S S S Zr Zr Zr Zr Zr Zr Zr Zr Zr Zr Zr Zr Zr Zr Ti C Ti C Ti C Ti C Ti C Ti C Ti C Ti C Ti C Ti C Ti C Ti C Ti C Ti C Ti C Ti C Ti C Ti C Ti C Ti C Ti C Ti C Ti C Ti C Ti C Ti C Ti C Ti C Ti C Ti C Ti C Ti C Ti C Ti C Ti C Ti C Ti C Ti C Ti C Ti C Ti C Ti C Ti C Ti C Ti C Ti C Ti C Ti C Ti C Ti C Ti C Ti C Ti C Ti C Ti C Ti C Ti C Ti C Ti C Ti C", "substrate_atoms": 66, "positions_from_the_learned_potential_A": [[8.41, 4.89, 7.33], [1.37, 4.89, 7.33], [9.78, 1.94, 7.59], [9.78, 7.86, 7.59], [7.19, 7.24, 7.53], [7.19, 2.55, 7.52], [2.59, 2.55, 7.52], [2.59, 7.24, 7.52], [2.44, 0.0, 8.19], [7.34, 0.0, 8.19], [4.89, 7.91, 8.8], [4.89, 1.88, 8.8], [6.3, 4.89, 9.22], [3.49, 4.89, 9.21], [9.78, 4.89, 10.04], [7.94, 2.49, 10.09], [1.84, 2.49, 10.09], [1.84, 7.3, 10.09], [7.94, 7.3, 10.1], [0.0, 0.0, 10.08], [3.48, 0.0, 11.08], [6.3, 9.78, 11.07], [4.89, 6.58, 11.47], [4.89, 3.21, 11.47], [7.63, 4.89, 12.2], [2.15, 4.89, 12.2], [2.66, 7.55, 12.54], [2.66, 2.23, 12.54], [7.12, 2.23, 12.54], [7.12, 7.55, 12.54], [9.78, 2.74, 12.88], [9.78, 7.04, 12.88], [1.68, 0.0, 13.6], [8.11, 0.0, 13.6], [4.89, 8.35, 13.96], [4.89, 1.43, 13.96], [4.89, 4.89, 14.76], [7.34, 3.15, 14.94], [7.34, 6.64, 14.94], [2.45, 6.64, 14.94], [2.45, 3.15, 14.94], [0.0, 4.89, 15.12], [0.03, 1.46, 15.78], [9.78, 8.36, 15.76], [3.02, 9.71, 16.49], [6.6, 0.04, 16.21], [4.92, 7.23, 16.94], [4.93, 2.42, 17.2], [2.28, 2.26, 17.29], [2.41, 7.32, 17.81], [7.47, 7.61, 17.29], [7.63, 2.21, 17.32], [6.88, 4.89, 17.57], [3.06, 4.76, 17.57], [0.07, 3.53, 17.91], [9.71, 6.46, 17.82], [1.19, 8.74, 19.96], [8.78, 9.73, 18.24], [5.17, 0.44, 19.85], [4.09, 7.18, 20.01], [7.1, 7.67, 19.86], [8.23, 1.94, 20.04], [2.41, 2.16, 19.86], [5.06, 3.96, 19.96], [8.16, 4.85, 20.13], [1.63, 5.52, 20.07], [8.14, 4.77, 32.89], [9.12, 6.73, 32.99], [9.11, 6.73, 30.81], [8.14, 4.77, 30.83], [8.14, 4.77, 28.68], [9.12, 6.73, 28.69], [9.11, 6.73, 26.53], [8.14, 4.77, 26.54], [8.14, 4.78, 24.41], [9.12, 6.74, 24.36], [9.15, 6.75, 22.33], [8.14, 4.79, 22.28], [9.11, 1.84, 32.89], [0.31, 3.79, 32.99], [0.31, 3.79, 30.81], [9.11, 1.84, 30.83], [9.11, 1.84, 28.68], [0.31, 3.79, 28.69], [0.31, 3.79, 26.53], [9.11, 1.83, 26.52], [9.08, 1.83, 24.39], [0.31, 3.78, 24.36], [0.28, 3.76, 22.34], [9.08, 1.82, 22.17], [0.31, 8.69, 32.89], [1.29, 0.86, 32.99], [1.29, 0.86, 30.81], [0.31, 8.68, 30.83], [0.31, 8.69, 28.68], [1.29, 0.86, 28.69], [1.27, 0.87, 26.54], [0.31, 8.69, 26.52], [0.33, 8.7, 24.38], [1.3, 0.85, 24.34], [1.18, 0.88, 22.31], [0.36, 8.69, 22.1], [5.2, 3.79, 32.89], [6.18, 5.75, 32.99], [6.18, 5.75, 30.81], [5.2, 3.79, 30.83], [5.2, 3.79, 28.68], [6.18, 5.75, 28.69], [6.18, 5.75, 26.54], [5.2, 3.79, 26.53], [5.19, 3.8, 24.41], [6.18, 5.76, 24.38], [6.16, 5.78, 22.36], [5.18, 3.81, 22.19], [6.18, 0.86, 32.89], [7.16, 2.81, 32.99], [7.16, 2.82, 30.81], [6.18, 0.86, 30.83], [6.18, 0.86, 28.68], [7.16, 2.81, 28.69], [7.16, 2.82, 26.54], [6.18, 0.86, 26.51], [6.16, 0.86, 24.38], [7.14, 2.82, 24.39], [7.1, 2.86, 22.38], [6.14, 0.87, 21.98], [7.16, 7.71, 32.89], [8.14, 9.66, 32.99], [8.14, 9.67, 30.81], [7.16, 7.71, 30.83], [7.16, 7.71, 28.68], [8.14, 9.66, 28.69], [8.14, 9.67, 26.53], [7.16, 7.71, 26.52], [7.18, 7.72, 24.4], [8.13, 9.67, 24.33], [8.14, 9.65, 22.27], [7.17, 7.72, 22.16], [2.26, 2.81, 32.89], [3.24, 4.77, 32.99], [3.24, 4.77, 30.81], [2.26, 2.81, 30.83], [2.26, 2.82, 28.68], [3.25, 4.77, 28.69], [3.24, 4.77, 26.54], [2.26, 2.81, 26.52], [2.26, 2.79, 24.38], [3.24, 4.76, 24.38], [3.26, 4.78, 22.37], [2.25, 2.77, 22.06], [3.24, 9.66, 32.89], [4.22, 1.84, 32.99], [4.22, 1.84, 30.81], [3.24, 9.66, 30.83], [3.24, 9.67, 28.68], [4.22, 1.83, 28.69], [4.23, 1.85, 26.54], [3.24, 9.67, 26.52], [3.25, 9.67, 24.51], [4.21, 1.82, 24.35], [4.25, 1.92, 22.31], [3.21, 9.65, 20.91], [4.22, 6.73, 32.89], [5.2, 8.69, 32.99], [5.2, 8.69, 30.81], [4.22, 6.73, 30.83], [4.22, 6.73, 28.68], [5.2, 8.68, 28.69], [5.22, 8.68, 26.54], [4.22, 6.73, 26.53], [4.22, 6.75, 24.4], [5.2, 8.71, 24.37], [5.29, 8.65, 22.34], [4.22, 6.78, 22.21], [1.29, 5.75, 32.89], [2.27, 7.71, 32.99], [2.26, 7.71, 30.81], [1.29, 5.75, 30.83], [1.29, 5.75, 28.68], [2.27, 7.71, 28.69], [2.26, 7.69, 26.55], [1.29, 5.75, 26.53], [1.28, 5.73, 24.41], [2.27, 7.72, 24.39], [2.25, 7.63, 22.38], [1.3, 5.73, 22.23]], "relaxed_positions_A": [[8.41, 4.89, 7.33], [1.37, 4.89, 7.33], [9.78, 1.94, 7.59], [9.78, 7.86, 7.59], [7.19, 7.24, 7.53], [7.19, 2.55, 7.52], [2.59, 2.55, 7.52], [2.59, 7.24, 7.52], [2.44, 0.0, 8.19], [7.34, 0.0, 8.19], [4.89, 7.91, 8.8], [4.89, 1.88, 8.8], [6.3, 4.89, 9.22], [3.49, 4.89, 9.21], [9.78, 4.89, 10.04], [7.94, 2.49, 10.09], [1.84, 2.49, 10.09], [1.84, 7.3, 10.09], [7.94, 7.3, 10.1], [0.0, 0.0, 10.08], [3.48, 0.0, 11.08], [6.3, 9.78, 11.07], [4.89, 6.58, 11.47], [4.89, 3.21, 11.47], [7.63, 4.89, 12.2], [2.15, 4.89, 12.2], [2.66, 7.55, 12.54], [2.66, 2.23, 12.54], [7.12, 2.23, 12.54], [7.12, 7.55, 12.54], [9.78, 2.74, 12.88], [9.78, 7.04, 12.88], [1.68, 0.0, 13.6], [8.11, 0.0, 13.6], [4.89, 8.35, 13.96], [4.89, 1.43, 13.96], [4.89, 4.89, 14.76], [7.34, 3.15, 14.94], [7.34, 6.64, 14.94], [2.45, 6.64, 14.94], [2.45, 3.15, 14.94], [0.0, 4.89, 15.12], [0.01, 1.47, 15.74], [9.75, 8.37, 15.71], [2.9, 9.68, 16.55], [6.64, 0.04, 16.22], [4.94, 7.26, 16.91], [4.95, 2.37, 17.2], [2.28, 2.28, 17.29], [2.46, 7.28, 17.79], [7.51, 7.63, 17.31], [7.65, 2.2, 17.32], [6.89, 4.88, 17.61], [3.08, 4.75, 17.56], [0.08, 3.54, 17.98], [9.77, 6.47, 17.82], [1.21, 8.7, 20.0], [8.95, 9.76, 18.24], [5.03, 0.4, 19.85], [4.11, 7.14, 20.03], [7.07, 7.75, 19.85], [7.94, 1.92, 19.97], [2.36, 2.14, 19.86], [5.07, 3.89, 19.99], [8.16, 4.88, 20.14], [1.62, 5.51, 20.09], [8.11, 4.78, 32.94], [9.09, 6.73, 33.04], [9.09, 6.73, 30.86], [8.11, 4.78, 30.88], [8.11, 4.78, 28.73], [9.09, 6.73, 28.73], [9.09, 6.74, 26.59], [8.11, 4.78, 26.58], [8.12, 4.79, 24.47], [9.1, 6.74, 24.4], [9.11, 6.75, 22.36], [8.11, 4.79, 22.3], [9.09, 1.84, 32.94], [0.28, 3.8, 33.04], [0.28, 3.8, 30.86], [9.09, 1.84, 30.88], [9.09, 1.84, 28.73], [0.28, 3.8, 28.73], [0.28, 3.8, 26.59], [9.09, 1.84, 26.56], [9.06, 1.83, 24.45], [0.28, 3.78, 24.4], [0.26, 3.76, 22.35], [9.04, 1.83, 22.17], [0.28, 8.69, 32.94], [1.26, 0.86, 33.04], [1.26, 0.86, 30.86], [0.28, 8.69, 30.88], [0.28, 8.69, 28.73], [1.26, 0.86, 28.73], [1.24, 0.87, 26.6], [0.28, 8.69, 26.57], [0.3, 8.69, 24.44], [1.26, 0.85, 24.39], [1.16, 0.88, 22.33], [0.33, 8.7, 22.16], [5.17, 3.8, 32.94], [6.15, 5.75, 33.04], [6.15, 5.76, 30.86], [5.17, 3.8, 30.88], [5.17, 3.8, 28.73], [6.15, 5.75, 28.73], [6.15, 5.76, 26.59], [5.17, 3.8, 26.57], [5.16, 3.8, 24.48], [6.15, 5.77, 24.42], [6.15, 5.79, 22.39], [5.15, 3.8, 22.24], [6.15, 0.86, 32.94], [7.13, 2.82, 33.04], [7.13, 2.82, 30.86], [6.15, 0.86, 30.88], [6.15, 0.86, 28.73], [7.13, 2.82, 28.73], [7.13, 2.82, 26.6], [6.15, 0.86, 26.56], [6.14, 0.86, 24.46], [7.12, 2.82, 24.43], [7.09, 2.87, 22.42], [6.13, 0.88, 21.98], [7.13, 7.71, 32.94], [8.11, 9.67, 33.04], [8.11, 9.67, 30.86], [7.13, 7.71, 30.88], [7.13, 7.71, 28.73], [8.11, 9.67, 28.73], [8.11, 9.67, 26.58], [7.13, 7.72, 26.57], [7.15, 7.73, 24.45], [8.1, 9.67, 24.38], [8.12, 9.66, 22.3], [7.16, 7.72, 22.19], [2.24, 2.82, 32.94], [3.22, 4.78, 33.04], [3.22, 4.78, 30.86], [2.24, 2.82, 30.88], [2.24, 2.82, 28.73], [3.22, 4.77, 28.73], [3.22, 4.77, 26.59], [2.24, 2.81, 26.56], [2.23, 2.79, 24.45], [3.22, 4.76, 24.42], [3.24, 4.76, 22.4], [2.22, 2.76, 22.1], [3.22, 9.67, 32.94], [4.2, 1.84, 33.04], [4.2, 1.84, 30.86], [3.22, 9.67, 30.88], [3.22, 9.67, 28.73], [4.2, 1.84, 28.73], [4.2, 1.85, 26.6], [3.22, 9.67, 26.56], [3.22, 9.67, 24.55], [4.19, 1.82, 24.39], [4.21, 1.88, 22.32], [3.2, 9.61, 21.18], [4.2, 6.73, 32.94], [5.17, 8.69, 33.04], [5.17, 8.69, 30.86], [4.2, 6.73, 30.88], [4.2, 6.73, 28.73], [5.18, 8.69, 28.73], [5.19, 8.68, 26.6], [4.2, 6.73, 26.58], [4.2, 6.75, 24.46], [5.17, 8.71, 24.4], [5.25, 8.67, 22.35], [4.2, 6.77, 22.23], [1.26, 5.75, 32.94], [2.24, 7.71, 33.04], [2.24, 7.71, 30.86], [1.26, 5.75, 30.88], [1.26, 5.76, 28.73], [2.24, 7.71, 28.73], [2.23, 7.7, 26.6], [1.26, 5.75, 26.57], [1.26, 5.74, 24.46], [2.25, 7.72, 24.43], [2.24, 7.66, 22.39], [1.28, 5.74, 22.25]], "largest_force_eV_per_A": 0.045}, "notes_on_the_results": {"warnings": ["The joined cell has rearranged, moving an atom of Zr in Zr₉S₂ by 1.7 Å, and another search could end elsewhere."]}, "run_times": ["structure search with the learned potential PET-MAD and D3 (186 atoms): 410 s on 16 vCPUs (AMD EPYC).", "r²SCAN+rVV10 relaxation of a slab in our DFT code, 5 runs (66 to 186 atoms): 41 to 564 s each on 16 vCPUs (AMD EPYC).", "r²SCAN+rVV10 single point of a slab in our DFT code, 2 runs (186 atoms): 211 to 524 s each on 60 vCPUs (AMD EPYC, Intel Xeon).", "r²SCAN+rVV10 single point of a slab in our DFT code, 3 runs (66 to 120 atoms): 56 to 144 s each on 16 vCPUs (AMD EPYC, Intel Xeon)."]}